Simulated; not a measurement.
{"formula": "Mn2GaGe", "space_group": "I4mm", "property": "Bader charges", "method": {"name": "r²SCAN, with Bader's analysis of the density", "program": "our DFT code", "known_error": "In our tests on over 100 crystals, our DFT code's and VASP's mean charges of an element differed by 0.01 e in the median, and by about 0.3 e at most, in perchlorates, where our DFT code's match a calculation with all the electrons."}, "notes": ["Sites are numbered by element in the order of the structure's list, and are given only where an element's atoms differ by 0.05 e or more.", "A Bader charge is not an oxidation state: in a salt it's usually smaller, and in an alloy it also counts how the atoms share the space.", "Our own script averages the atoms' charges, and gives any maximum of the density on a bond between two like atoms of a non-metal or metalloid to those atoms.", "Electrons between the atoms, as in an electride, count as an atom's unless the density has a maximum there.", "The remaining notes are on the crystal's structure and ground state.", "r²SCAN can give a metal moments that are too large, or that the real one lacks, and can choose the wrong order.", "r²SCAN's large moments on Mn made several metals' volumes over 5% too large in our tests."], "structure": {"cell": {"a": 2.894, "c": 14.995}, "sites": [["Mn", "2a", 0, 0, 0], ["Mn", "2a", 0, 0, 0.3879], ["Ga", "2a", 0, 0, 0.6105], ["Ge", "2a", 0, 0, 0.7773]], "relaxed_in": "r²SCAN", "starting_structure": "a calculated one from the Open Quantum Materials Database"}, "values": {"mean_charges_e": {"Mn": 0.26, "Ga": -0.11, "Ge": -0.4}, "charges_of_unlike_sites_e": {"Mn1": 0.22, "Mn2": 0.29}, "mean_basin_volumes_Å3": {"Mn": 12.9, "Ga": 17.4, "Ge": 19.4}}, "ground_state": {"method": "r²SCAN", "program": "our DFT code", "energy_above_hull_meV_per_atom": 88, "magnetic_order": "ferrimagnetic"}, "notes_on_the_results": {"notes": ["The remaining notes are on the crystal's structure and ground state.", "Its opposed Mn moments are equal, as in an antiferromagnet, and it counts as ferrimagnetic only because no symmetry relates their sites."]}, "run_times": {"this_property": ["Our DFT code, r²SCAN single point with Bader charges (4 atoms, 3,456 k-points, spin-polarised): 2.2 min on 4 vCPUs (AMD EPYC)."]}}